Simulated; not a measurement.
{"material": "amorphous SiO₂/largely crystalline HfO₂ with an oxide layer of 50% Pr and 50% W", "family": "dipole layers between amorphous silica and largely crystalline hafnia", "design": {"dopant": "Pr", "codopant": "W", "share": 50}, "added_cations_1e14_per_cm2": {"Pr": 3.63, "W": 3.63}, "method": "Learned potentials made this structure. NEP89 quenched the two films, and PET-MAD relaxed them, and then, with every mass set to 25 u, melted the middle of the stack at 5000 K, held it at 3200 K for 4.5 ps, cooled it to 1400 K in 9 ps and then to 100 K, and relaxed it. r²SCAN in our DFT code at 500 eV (PAW, Γ point, dipole correction) then relaxed it for up to 12 steps, towards 0.12 eV/Å. Atoms tagged 0 stayed where the potentials put them, and those tagged 2 moved as one body. The undoped stacks' and crystalline oxides' values were calculated beforehand in our DFT code, with the same PAW files. A threshold shift is the vacuum step of a blank, which is the same stack with a layer of HfO₂, less this stack's. The learned potential is poor for open 4f shells, so it melted La in place of Pr, and only the DFT relaxation tells the two apart. There Pr is trivalent, with its 4f electrons held in the core, so their levels are left out of the gap.", "check_against_measurements": "This method missed its check: for six elements, differences between mean shifts were 0.32 V off, where 0.25 was allowed and predicting no change gives 0.44. That supports a large change's direction, and not its size. The other quantities are unchecked. No measured shift was compared for Pr. No measured shift was compared for W.", "limits": "There is no silicon channel, gate metal or fixed charge, and the layer was put at the interface by hand. The potentials have no explicit long-range electrostatics. PET-MAD's energies favour large dipoles more than r²SCAN's do, so it probably exaggerates differences between layers. The slab's free faces can set its gap. The melt's height is fixed by an assumed volume for each oxide, which the added thickness mostly repeats.", "note": "This is one small glass. Its step scatters from glass to glass by 0.6 to 1.2 V, depending on the layer, so only the mean of many is a prediction. A state's shares are as our DFT code divides it among the atoms, and another division would give other shares.", "caution": "Some of these results are doubtful; see the notes after them.", "zero_of_the_shifts": "The blank only adds HfO₂ to HfO₂, which should shift nothing, yet its vacuum step lies 0.26 ± 0.05 V from that of the stack with no layer, for an unknown cause. So the zero of these shifts is unsure by about that much, and those from the blank were mostly more negative than the measured ones.", "threshold_shift_of_all_cells_V": {"mean": -0.408, "standard_error": 0.081, "cells": 127, "mean_from_the_stack_with_no_layer": -0.145}, "r2SCAN": {"vacuum_step_hafnia_less_silica_eV": -0.273, "slab_gap_eV": 2.381, "highest_filled_state_shares": {"O": 0.96, "Si": 0.0, "Hf": 0.04, "Pr": 0.0, "W": 0.0}, "lowest_empty_state_shares": {"O": 0.37, "Si": 0.0, "Hf": 0.08, "Pr": 0.0, "W": 0.55}, "threshold_shift_V": -1.093, "largest_force_left_eV_per_angstrom": 0.112, "dopants": {"Pr": {"effective_coordination_number": 5.52, "oxygen_bond_angstrom": 2.396, "share_of_its_oxygens_on_Si": 0.43, "share_of_its_oxygens_on_Hf": 0.43}, "W": {"effective_coordination_number": 4.51, "oxygen_bond_angstrom": 1.837, "share_of_its_oxygens_on_Si": 0.11, "share_of_its_oxygens_on_Hf": 0.58}}, "Si_O_Si_bridges": 43, "oxygens_on_one_Si": 10, "O_O_bonds": 0}, "structure_from_the_learned_potentials": {"cell_angstrom": [10.5, 10.5, 30.0], "elements": "O O O O O Si Si O Si Si Si Si O O O O O O Si O O O Si O Si Si O Si Si O O O O O O Si O O O O Si O O O O Si Si Si O O O Si Si Si O O O O O O O Si O O O Si O O Si Si O O Hf O O O Hf Hf O O O O Hf O O Hf O O Hf O Hf O O O Hf O O O O O Hf Hf O O O O O O O Hf O O O O O O O Hf Hf Hf Hf O O O O O Hf O O Hf Hf O O Hf Hf O O Hf Hf O Hf Hf O O O Pr O W O O O O Pr O Pr O O O O O W O O W Pr O O W O O", "tags": "00011101110100101100001110110011101000110001010010101100001001111000111112211211212111211122221112222112222221121112112221112222221211211211122111111111111111111111111111", "positions_angstrom": [[0.65, 7.372, 8.545], [7.923, 1.244, 8.774], [8.606, 9.774, 5.761], [4.387, 7.687, 11.213], [0.985, 6.016, 13.634], [7.593, 7.246, 9.81], [7.054, 9.508, 6.203], [6.63, 8.484, 10.191], [8.202, 2.802, 9.129], [7.404, 4.62, 11.368], [3.577, 5.791, 7.136], [5.814, 8.343, 11.575], [9.646, 9.429, 8.068], [1.666, 3.479, 5.209], [9.098, 7.745, 10.082], [0.365, 2.667, 7.307], [3.965, 9.396, 16.868], [6.569, 4.55, 12.747], [6.63, 6.561, 6.939], [2.725, 1.775, 6.83], [2.504, 6.864, 6.536], [7.392, 6.573, 8.383], [2.47, 2.369, 14.976], [3.185, 10.489, 10.755], [10.147, 2.064, 15.33], [6.426, 0.661, 8.511], [5.554, 0.57, 9.84], [10.239, 3.891, 10.939], [10.016, 9.482, 6.5], [9.395, 3.806, 5.436], [9.591, 2.794, 9.957], [9.016, 4.697, 11.707], [5.557, 4.969, 15.639], [0.58, 0.2, 6.317], [8.915, 3.039, 15.162], [1.262, 1.297, 7.32], [8.175, 3.65, 7.749], [7.003, 2.709, 5.51], [7.155, 3.449, 10.25], [2.377, 6.185, 11.146], [0.353, 3.848, 6.16], [1.536, 0.612, 8.749], [5.041, 6.431, 7.227], [4.867, 1.649, 12.184], [3.737, 4.37, 6.39], [3.286, 7.003, 12.173], [5.783, 1.675, 5.819], [3.136, 2.977, 5.825], [0.853, 0.932, 11.387], [4.432, 2.27, 5.092], [6.684, 7.626, 12.701], [7.929, 3.869, 6.162], [2.296, 5.02, 10.002], [1.644, 0.073, 10.269], [6.676, 9.743, 7.776], [6.801, 7.912, 6.034], [5.627, 1.62, 7.453], [6.175, 0.134, 5.377], [6.467, 3.308, 17.634], [0.434, 5.36, 6.777], [0.163, 8.031, 6.084], [10.271, 8.491, 9.261], [0.791, 9.198, 10.291], [3.649, 3.447, 14.91], [3.036, 3.706, 10.518], [0.928, 6.899, 6.99], [2.892, 5.455, 8.567], [7.207, 5.324, 6.052], [4.694, 0.442, 11.189], [0.827, 1.757, 12.738], [0.675, 4.77, 9.995], [0.412, 3.272, 12.291], [2.154, 10.043, 17.051], [1.537, 0.13, 22.895], [10.282, 8.236, 24.906], [6.794, 1.06, 21.164], [5.985, 6.318, 14.003], [3.285, 1.547, 23.379], [0.963, 3.512, 18.919], [0.662, 6.238, 19.572], [6.786, 0.177, 24.85], [3.217, 9.355, 20.34], [10.283, 6.796, 23.382], [4.942, 1.578, 19.337], [7.586, 9.49, 15.133], [8.617, 0.093, 20.779], [5.033, 7.91, 23.092], [0.747, 8.524, 20.795], [1.474, 10.432, 20.721], [6.505, 3.899, 20.764], [5.034, 9.383, 24.48], [8.545, 5.382, 22.896], [3.284, 0.178, 24.852], [8.531, 7.908, 23.094], [10.242, 1.765, 18.67], [3.091, 1.319, 21.122], [8.293, 1.223, 19.109], [6.78, 8.236, 24.908], [5.034, 2.661, 23.088], [6.785, 5.426, 24.851], [5.034, 4.133, 24.479], [3.078, 2.629, 19.372], [2.877, 1.07, 15.799], [10.287, 5.427, 24.855], [3.284, 5.428, 24.853], [3.285, 8.238, 24.906], [8.545, 0.13, 22.896], [1.536, 5.38, 22.896], [10.286, 0.176, 24.853], [10.157, 8.178, 19.071], [8.957, 3.609, 18.967], [8.534, 2.659, 23.093], [2.324, 6.767, 15.839], [10.266, 10.291, 19.339], [7.748, 6.506, 15.094], [1.533, 7.908, 23.095], [3.599, 4.049, 20.472], [2.417, 7.42, 19.963], [3.282, 6.798, 23.381], [6.782, 6.797, 23.382], [1.534, 9.383, 24.481], [5.7, 1.848, 15.512], [2.324, 1.925, 13.368], [1.819, 0.978, 18.756], [5.039, 0.134, 22.895], [10.286, 2.986, 24.903], [8.534, 9.382, 24.481], [6.782, 2.987, 24.905], [1.537, 2.659, 23.092], [1.536, 4.132, 24.48], [6.995, 7.5, 19.535], [3.286, 2.986, 24.905], [8.551, 8.678, 20.261], [5.095, 5.33, 20.782], [6.783, 1.549, 23.38], [3.809, 3.24, 17.517], [10.303, 1.285, 21.192], [8.538, 4.132, 24.48], [4.88, 0.025, 20.714], [5.907, 9.158, 19.768], [6.782, 2.53, 19.504], [10.286, 1.545, 23.379], [5.035, 5.383, 22.894], [2.515, 8.073, 13.152], [1.421, 9.276, 15.341], [5.018, 10.086, 14.858], [5.38, 9.793, 12.166], [8.261, 8.133, 15.997], [5.142, 7.828, 14.926], [7.008, 7.873, 17.293], [9.992, 7.503, 15.039], [1.023, 3.027, 15.333], [4.092, 3.659, 12.47], [5.736, 6.061, 18.967], [9.57, 5.064, 14.379], [3.138, 6.335, 18.594], [3.572, 6.695, 21.323], [1.52, 8.56, 18.248], [10.264, 1.265, 16.742], [10.376, 1.191, 13.931], [10.125, 4.988, 18.628], [10.284, 5.174, 16.91], [6.627, 6.745, 21.29], [1.366, 7.532, 14.627], [4.531, 6.984, 17.104], [8.837, 6.417, 18.848], [4.14, 5.983, 13.12], [5.2, 3.324, 16.356], [7.072, 6.031, 10.718], [9.453, 8.752, 17.207]]}, "structure_after_r2SCAN": {"cell_angstrom": [10.5, 10.5, 30.0], "elements": "O O O O O Si Si O Si Si Si Si O O O O O O Si O O O Si O Si Si O Si Si O O O O O O Si O O O O Si O O O O Si Si Si O O O Si Si Si O O O O O O O Si O O O Si O O Si Si O O Hf O O O Hf Hf O O O O Hf O O Hf O O Hf O Hf O O O Hf O O O O O Hf Hf O O O O O O O Hf O O O O O O O Hf Hf Hf Hf O O O O O Hf O O Hf Hf O O Hf Hf O O Hf Hf O Hf Hf O O O Pr O W O O O O Pr O Pr O O O O O W O O W Pr O O W O O", "tags": "00011101110100101100001110110011101000110001010010101100001001111000111112211211212111211122221112222112222221121112112221112222221211211211122111111111111111111111111111", "positions_angstrom": [[0.65, 7.372, 8.545], [7.923, 1.244, 8.774], [8.606, 9.774, 5.761], [4.393, 7.782, 11.163], [1.096, 5.966, 13.64], [7.598, 7.252, 9.814], [7.054, 9.508, 6.203], [6.662, 8.512, 10.191], [8.203, 2.806, 9.134], [7.382, 4.615, 11.37], [3.577, 5.791, 7.136], [5.825, 8.399, 11.566], [9.646, 9.429, 8.068], [1.666, 3.479, 5.209], [9.109, 7.741, 10.082], [0.365, 2.667, 7.307], [4.095, 9.406, 16.875], [6.5, 4.527, 12.715], [6.63, 6.561, 6.939], [2.725, 1.775, 6.83], [2.504, 6.864, 6.536], [7.392, 6.573, 8.383], [2.568, 2.335, 14.949], [3.186, 10.532, 10.775], [10.257, 2.006, 15.371], [6.426, 0.661, 8.511], [5.544, 0.541, 9.824], [10.22, 3.908, 10.972], [10.016, 9.482, 6.5], [9.395, 3.806, 5.436], [9.595, 2.822, 9.956], [8.987, 4.685, 11.755], [5.563, 5.044, 15.692], [0.58, 0.2, 6.317], [9.027, 2.986, 15.254], [1.262, 1.297, 7.32], [8.175, 3.65, 7.749], [7.003, 2.709, 5.51], [7.153, 3.457, 10.234], [2.364, 6.315, 11.073], [0.353, 3.848, 6.16], [1.536, 0.612, 8.749], [5.041, 6.431, 7.227], [4.932, 1.725, 12.121], [3.737, 4.37, 6.39], [3.308, 7.065, 12.118], [5.783, 1.675, 5.819], [3.136, 2.977, 5.825], [0.848, 0.954, 11.378], [4.432, 2.27, 5.092], [6.682, 7.653, 12.677], [7.929, 3.869, 6.162], [2.284, 5.076, 10.022], [1.649, 0.088, 10.276], [6.676, 9.743, 7.776], [6.801, 7.912, 6.034], [5.627, 1.62, 7.453], [6.175, 0.134, 5.377], [6.555, 3.312, 17.64], [0.434, 5.36, 6.777], [0.163, 8.031, 6.084], [10.277, 8.494, 9.264], [0.803, 9.209, 10.282], [3.722, 3.44, 14.903], [3.029, 3.792, 10.586], [0.928, 6.899, 6.99], [2.892, 5.455, 8.567], [7.207, 5.324, 6.052], [4.703, 0.485, 11.193], [0.859, 1.767, 12.739], [0.664, 4.806, 10.053], [0.38, 3.272, 12.323], [2.261, 10.0, 17.038], [1.772, -0.014, 22.886], [10.516, 8.091, 24.896], [6.995, 0.945, 21.15], [6.017, 6.339, 13.995], [3.519, 1.402, 23.369], [1.138, 3.434, 18.935], [0.796, 6.151, 19.606], [7.02, 0.032, 24.841], [3.41, 9.236, 20.345], [10.517, 6.651, 23.372], [5.138, 1.456, 19.307], [7.668, 9.446, 15.175], [8.82, -0.01, 20.774], [5.267, 7.765, 23.082], [0.911, 8.434, 20.804], [1.675, 10.313, 20.72], [6.713, 3.778, 20.715], [5.268, 9.238, 24.471], [8.779, 5.237, 22.887], [3.518, 0.033, 24.842], [8.765, 7.763, 23.085], [10.425, 1.679, 18.689], [3.31, 1.196, 21.113], [8.49, 1.134, 19.106], [7.014, 8.091, 24.899], [5.268, 2.517, 23.079], [7.02, 5.282, 24.841], [5.268, 3.988, 24.47], [3.285, 2.505, 19.385], [2.992, 0.987, 15.688], [10.521, 5.282, 24.846], [3.518, 5.283, 24.844], [3.519, 8.093, 24.897], [8.779, -0.015, 22.887], [1.77, 5.235, 22.887], [10.52, 0.031, 24.844], [10.324, 8.094, 19.055], [9.118, 3.528, 18.91], [8.769, 2.514, 23.084], [2.548, 6.738, 15.772], [10.447, 10.2, 19.345], [7.847, 6.475, 14.976], [1.768, 7.764, 23.086], [3.806, 3.946, 20.441], [2.579, 7.297, 19.996], [3.517, 6.653, 23.371], [7.016, 6.652, 23.372], [1.769, 9.238, 24.472], [5.803, 1.893, 15.476], [2.372, 1.977, 13.322], [1.991, 0.9, 18.744], [5.273, -0.01, 22.886], [10.52, 2.841, 24.894], [8.769, 9.237, 24.471], [7.017, 2.842, 24.895], [1.771, 2.514, 23.082], [1.771, 3.987, 24.471], [7.186, 7.37, 19.523], [3.521, 2.842, 24.896], [8.72, 8.59, 20.231], [5.307, 5.213, 20.775], [7.018, 1.404, 23.371], [3.904, 3.109, 17.492], [10.517, 1.18, 21.185], [8.772, 3.987, 24.471], [5.09, -0.096, 20.697], [6.087, 9.038, 19.731], [6.963, 2.419, 19.455], [10.52, 1.401, 23.37], [5.27, 5.238, 22.885], [2.532, 8.103, 13.12], [1.494, 9.216, 15.353], [5.163, 10.128, 14.897], [5.389, 9.842, 12.191], [8.368, 8.065, 15.992], [5.198, 7.832, 14.907], [7.108, 7.708, 17.244], [10.12, 7.39, 15.134], [1.129, 2.972, 15.364], [4.098, 3.706, 12.531], [5.834, 6.017, 18.965], [9.684, 5.022, 14.452], [3.225, 6.289, 18.558], [3.785, 6.566, 21.309], [1.673, 8.518, 18.246], [10.44, 1.167, 16.756], [10.465, 1.159, 13.952], [10.32, 4.882, 18.611], [10.495, 5.09, 16.895], [6.871, 6.602, 21.269], [1.488, 7.478, 14.632], [4.669, 7.038, 17.113], [9.007, 6.318, 18.801], [4.186, 6.038, 13.03], [5.295, 3.341, 16.364], [7.083, 6.034, 10.718], [9.511, 8.7, 17.238]]}, "notes_on_the_results": {"known_limit": "Where our DFT code holds a lanthanide's 4f shell in the core, it uses pslibrary's PAW files with an added f projector. That projector was set by agreement with VASP, so a repeat in VASP isn't wholly independent. "}, "run_times": ["melt and quench of 2 cells with the learned potential PET-MAD, 64 runs (170 atoms): 2,576 to 5,684 s each on 4 vCPUs (AMD EPYC, Intel Xeon).", "r²SCAN relaxation in our DFT code, 128 runs (170 atoms): 158 to 1,750 s each on 16 vCPUs (AMD EPYC, Intel Xeon).", "HSE06 single point in our DFT code, 4 runs (170 atoms): 580 to 999 s each on 16 vCPUs (AMD EPYC, Intel Xeon)."]}